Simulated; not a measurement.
{"formula": "GdY3Ni4", "space_group": "Pm", "property": "orbital make-up of the electronic states", "method": {"name": "r²SCAN, with Löwdin's projections of the states", "program": "our DFT code", "known_error": "In our tests on 61 crystals, our DFT code and VASP agreed within 0.05 eV on a centre and 1 point on a share nine times in ten, but another choice of orbitals often changes a share by 10 to 60% of itself, and typically moves a centre by 0.1 eV, or by 0.3 for an early metal's d and 0.7 for a metal's p."}, "notes": ["Our DFT code projects the states on free atoms' orbitals, made orthogonal by Löwdin's method, and our own script averages over energy, so counts and shares are approximate.", "A shell's centre is the mean energy of the middle 80% of its filled states, over all its element's atoms, and its marks are the means around their 10% and 90% points. Its count includes its share of the bonds, so a formally empty shell has one too.", "r²SCAN puts Gd's filled 4f states about 3 eV too high, and its empty ones too low.", "Energies are from the Fermi level, and states are counted down to −12 eV, or −17 for Gd 5d and Y 4d. A shell may have gaps between its marks, so its centre is a mean and needn't be a level. Weight in a distant band can pull a mark far out, and the centre too.", "Densities of states are of both spins, and are converged to about 5%, except beside narrow peaks and in dips. Those at the Fermi level are averaged over about 0.1 eV, so beside a steep edge they take in its tail.", "The rest of the states lies in shells that aren't named, such as most elements' outer s, or in no orbital, as between the atoms. Most metals' empty p shells aren't projected on, so their neighbours' counts and shares take in part of that weight.", "The d shells of Gd and Y are wide enough to take in part of the neighbours' states, so their weight in the filled states and at the Fermi level can be too high.", "These states are calculated without spin–orbit coupling, which would split Gd 4f.", "The remaining notes are on the crystal's structure and ground state.", "r²SCAN can choose the wrong magnetic order in a metal."], "caution": "The crystal's structure or ground state is in some doubt; see the notes after the results.", "values": {"filled_shells": {"Gd 5d": {"electrons_per_atom": 2.3, "centre_eV": -2.04, "lower_mark_eV": -3.7, "upper_mark_eV": -0.3}, "Gd 4f": {"electrons_per_atom": 7.0, "centre_eV": -5.09, "lower_mark_eV": -5.1, "upper_mark_eV": -5.0}, "Y 4d": {"electrons_per_atom": 2.1, "centre_eV": -1.99, "lower_mark_eV": -3.6, "upper_mark_eV": -0.3}, "Ni 3d": {"electrons_per_atom": 8.9, "centre_eV": -1.85, "lower_mark_eV": -2.7, "upper_mark_eV": -1.0}}, "states_at_the_fermi_level_per_eV_per_atom": 0.7, "mean_states_per_eV_per_atom_in_ranges_from_the_fermi_level": {"−1.5 to 0 eV": 1.47, "−0.3 to 0 eV": 0.67, "0 to 0.3 eV": 0.74, "0 to 1.5 eV": 1.01}, "shares_at_the_fermi_level_percent": {"Y 4d": 41, "Ni 3d": 23, "Gd 5d": 14, "Gd 4f": 1, "the rest": 21}, "states_at_the_fermi_level_per_eV_per_atom_of_its_element": {"Gd 5d": 0.79, "Gd 4f": 0.03, "Y 4d": 0.75, "Ni 3d": 0.32}}, "structure": {"cell": {"a": 5.481, "b": 4.101, "c": 7.167, "beta": 90.11}, "sites": [["Gd", "1a", 0, 0, 0], ["Y", "1a", 0.2362, 0, 0.4994], ["Y", "1b", 0.5, 0.5, 0.8594], ["Y", "1b", 0.7355, 0.5, 0.3611], ["Ni", "1a", 0.4868, 0, 0.1445], ["Ni", "1a", 0.7487, 0, 0.6442], ["Ni", "1b", 0.2498, 0.5, 0.2154], ["Ni", "1b", 0.9869, 0.5, 0.7146]], "relaxed_in": "r²SCAN", "starting_structure": "a calculated one from the Open Quantum Materials Database"}, "ground_state": {"method": "r²SCAN", "program": "our DFT code", "energy_above_hull_meV_per_atom": 3, "magnetic_order": "ferromagnetic", "kind_of_order_is_decided_in_this_method": false}, "notes_on_the_results": {"notes": ["Within 1.5 eV of the Fermi level the density of states, per eV and atom and averaged over about 0.1 eV, is highest (3.31) at −1.20 eV. It stays above half of that from −2.78 to −0.98 eV, which reaches beyond those 1.5 eV. Within 1.5 eV of the Fermi level it is lowest (0.49) at −0.75 eV.", "The remaining notes are on the crystal's structure and ground state.", "The magnetic order is undecided, since the lowest states are too close to rank with confidence."]}, "run_times": {"this_property": ["Our DFT code, r²SCAN single point with density of states (8 atoms, 315 k-points, 1,728-point k-mesh for the density of states, spin-polarised): 92 s on 16 vCPUs (AMD EPYC)."]}}